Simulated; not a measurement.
{"series": "WSSe (S–W–Se from the bottom) on WSSe (Se–W–S from the bottom), parallel", "what_changes": "the biaxial strain", "about": "These values are gathered from the members' own records, and the series may have further members that aren't given here. A pair of members is compared in the methods that have both. The methods disagree on it if two put it in opposite orders, each by more than any stated margin, and it's otherwise too close to tell if one is within that margin. Signs are counted likewise. A percentage is null where the mean size is within the margin. Agreement between methods doesn't show that they're right.", "quantities": [{"quantity": "the size of the change in the potential's step between the two hollow stackings, in mV", "methods_and_checks": ["Plane-wave PAW DFT in VASP, for free-standing layers with static nuclei, each in its method's own structure. Any values in HSE06 or the RPA are instead single points on the r²SCAN+rVV10 structures. Each layer's type of structure is assumed, and it may never have been made in that form. r²SCAN+rVV10's steps are 10% off measured ones in bilayers and 20% in thicker stacks, for BN and dichalcogenides. It puts MoS₂'s above those of WS₂, MoSe₂ and WSe₂, where the one study of all four puts it lowest. Barriers, binding energies and gaps weren't checked against measurements, and the one wall's width that was is 51% too large. "], "members": [{"member": "−4% strain", "r²SCAN+rVV10": 104.6, "LDA": 155.7, "HSE06-D3(BJ)": 93.7}, {"member": "−2% strain", "r²SCAN+rVV10": 116.3, "LDA": 175.2, "HSE06-D3(BJ)": 104.4}, {"member": "0% strain", "r²SCAN+rVV10": 126.5, "LDA": 191.3, "HSE06-D3(BJ)": 113.9}, {"member": "+2% strain", "r²SCAN+rVV10": 138.4, "LDA": 206.0, "HSE06-D3(BJ)": 125.0}, {"member": "+4% strain", "r²SCAN+rVV10": 148.8, "LDA": 218.0, "HSE06-D3(BJ)": 134.3}], "agreement": {"margin": 1.0, "all methods": {"on_each_member's_sign": {"agree": 5, "disagree": 0}, "on_each_pair's_order": {"agree": 10, "disagree": 0}}, "LDA against r²SCAN+rVV10": {"on_each_member's_sign": {"agree": 5, "disagree": 0}, "on_each_pair's_order": {"agree": 10, "disagree": 0}, "mean_difference": 62.3, "mean_absolute_difference_as_percent_of_the_mean_size": 49.1, "mean_absolute_difference_in_changes_between_members_as_percent_of_their_mean_size": 40.6}, "HSE06-D3(BJ) against r²SCAN+rVV10": {"on_each_member's_sign": {"agree": 5, "disagree": 0}, "on_each_pair's_order": {"agree": 10, "disagree": 0}, "mean_difference": -12.7, "mean_absolute_difference_as_percent_of_the_mean_size": 10.0, "mean_absolute_difference_in_changes_between_members_as_percent_of_their_mean_size": 7.9}}}, {"quantity": "the barrier to sliding out of the lower hollow, in meV per cell"}, {"quantity": "the binding energy, in meV/Å²"}, {"quantity": "the spacing in the lower hollow, in Å", "methods_and_checks": ["Plane-wave PAW DFT in VASP, for free-standing layers with static nuclei, each in its method's own structure. Any values in HSE06 or the RPA are instead single points on the r²SCAN+rVV10 structures. Each layer's type of structure is assumed, and it may never have been made in that form. r²SCAN+rVV10's steps are 10% off measured ones in bilayers and 20% in thicker stacks, for BN and dichalcogenides. It puts MoS₂'s above those of WS₂, MoSe₂ and WSe₂, where the one study of all four puts it lowest. Barriers, binding energies and gaps weren't checked against measurements, and the one wall's width that was is 51% too large. "], "members": [{"member": "−4% strain", "r²SCAN+rVV10": 3.148, "LDA": 2.957}, {"member": "−2% strain", "r²SCAN+rVV10": 3.121, "LDA": 2.92}, {"member": "0% strain", "r²SCAN+rVV10": 3.098, "LDA": 2.89}, {"member": "+2% strain", "r²SCAN+rVV10": 3.069, "LDA": 2.86}, {"member": "+4% strain", "r²SCAN+rVV10": 3.041, "LDA": 2.836}], "agreement": {"margin": 0.005, "all methods": {"on_each_member's_sign": {"agree": 5, "disagree": 0}, "on_each_pair's_order": {"agree": 10, "disagree": 0}}, "LDA against r²SCAN+rVV10": {"on_each_member's_sign": {"agree": 5, "disagree": 0}, "on_each_pair's_order": {"agree": 10, "disagree": 0}, "mean_difference": -0.203, "mean_absolute_difference_as_percent_of_the_mean_size": 6.6, "mean_absolute_difference_in_changes_between_members_as_percent_of_their_mean_size": 16.2}}}, {"quantity": "the gap in the hollow that is lower in r²SCAN+rVV10, in eV", "methods_and_checks": ["Plane-wave PAW DFT in VASP, for free-standing layers with static nuclei, each in its method's own structure. Any values in HSE06 or the RPA are instead single points on the r²SCAN+rVV10 structures. Each layer's type of structure is assumed, and it may never have been made in that form. r²SCAN+rVV10's steps are 10% off measured ones in bilayers and 20% in thicker stacks, for BN and dichalcogenides. It puts MoS₂'s above those of WS₂, MoSe₂ and WSe₂, where the one study of all four puts it lowest. Barriers, binding energies and gaps weren't checked against measurements, and the one wall's width that was is 51% too large. "], "members": [{"member": "−4% strain", "r²SCAN+rVV10": 1.523, "LDA": 1.182, "HSE06": 1.97}, {"member": "−2% strain", "r²SCAN+rVV10": 1.406, "LDA": 1.063, "HSE06": 1.848}, {"member": "0% strain", "r²SCAN+rVV10": 1.255, "LDA": 0.979, "HSE06": 1.651}, {"member": "+2% strain", "r²SCAN+rVV10": 0.801, "LDA": 0.696, "HSE06": 1.165}, {"member": "+4% strain", "r²SCAN+rVV10": 0.423, "LDA": 0.307, "HSE06": 0.759}]}, {"quantity": "a lone shear wall's width in the continuum model, in nm", "methods_and_checks": ["Plane-wave PAW DFT in VASP, for free-standing layers with static nuclei, each in its method's own structure. Any values in HSE06 or the RPA are instead single points on the r²SCAN+rVV10 structures. Each layer's type of structure is assumed, and it may never have been made in that form. r²SCAN+rVV10's steps are 10% off measured ones in bilayers and 20% in thicker stacks, for BN and dichalcogenides. It puts MoS₂'s above those of WS₂, MoSe₂ and WSe₂, where the one study of all four puts it lowest. Barriers, binding energies and gaps weren't checked against measurements, and the one wall's width that was is 51% too large. "], "members": [{"member": "−4% strain", "r²SCAN+rVV10": 5.07, "LDA": 4.46}, {"member": "−2% strain", "r²SCAN+rVV10": 4.69, "LDA": 4.1}, {"member": "0% strain", "r²SCAN+rVV10": 4.32, "LDA": 3.79}, {"member": "+2% strain", "r²SCAN+rVV10": 4.03, "LDA": 3.53}, {"member": "+4% strain", "r²SCAN+rVV10": 3.77, "LDA": 3.31}], "agreement": {"margin": 0.05, "all methods": {"on_each_member's_sign": {"agree": 5, "disagree": 0}, "on_each_pair's_order": {"agree": 10, "disagree": 0}}, "LDA against r²SCAN+rVV10": {"on_each_member's_sign": {"agree": 5, "disagree": 0}, "on_each_pair's_order": {"agree": 10, "disagree": 0}, "mean_difference": -0.538, "mean_absolute_difference_as_percent_of_the_mean_size": 12.3, "mean_absolute_difference_in_changes_between_members_as_percent_of_their_mean_size": 12.0}}}]}